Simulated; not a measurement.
{"formula": "Rb11O5Br", "space_group": "C2/m", "property": "Bader charges", "method": {"name": "r²SCAN+rVV10, with Bader's analysis of the density", "program": "our DFT code", "known_error": "In our tests on over 100 crystals, our DFT code's and VASP's mean charges of an element differed by 0.01 e in the median, and by about 0.3 e at most, in perchlorates, where our DFT code's match a calculation with all the electrons."}, "notes": ["Sites are numbered by element in the order of the structure's list, and are given only where an element's atoms differ by 0.05 e or more.", "A Bader charge is not an oxidation state: in a salt it's usually smaller, and in an alloy it also counts how the atoms share the space.", "Our own script averages the atoms' charges, and gives any maximum of the density on a bond between two like atoms of a non-metal or metalloid to those atoms."], "caution": "The crystal's structure or ground state is in some doubt; see the notes after the results.", "values": {"mean_charges_e": {"Rb": 0.75, "O": -1.48, "Br": -0.84}, "charges_of_unlike_sites_e": {"Rb1": 0.79, "Rb2": 0.73, "Rb3": 0.76, "Rb4": 0.74}, "mean_basin_volumes_Å3": {"Rb": 28.6, "O": 21.7, "Br": 43.7}}, "structure": {"cell": {"a": 10.98, "b": 12.835, "c": 7.219, "beta": 111.63}, "sites": [["Rb", "2a", 0, 0, 0], ["Rb", "4i", 0.3211, 0, 0.1466], ["Rb", "8j", 0.0814, 0.2269, 0.8153], ["Rb", "8j", 0.1996, 0.3716, 0.4333], ["O", "2d", 0, 0.5, 0.5], ["O", "8j", 0.1835, 0.1814, 0.1969], ["Br", "2c", 0, 0, 0.5]], "relaxed_in": "r²SCAN+rVV10", "starting_structure": "a calculated one from the Alexandria database"}, "ground_state": {"method": "r²SCAN+rVV10", "program": "our DFT code", "energy_above_hull_meV_per_atom": 73, "magnetic_order": "none"}, "notes_on_the_results": {"notes": ["The remaining notes are on the crystal's structure and ground state.", "The crystal's relaxation moved far from the starting structure.", "At its size, the gap in r²SCAN+rVV10 is typically 20 to 40% too narrow, by our tests, and can be under half the real one."]}, "run_times": {"this_property": ["Our DFT code, r²SCAN+rVV10 single point with Bader charges (17 atoms, 80 k-points): 19 s on 16 vCPUs (Intel Xeon)."]}}